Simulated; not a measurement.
{"formula": "SrMg(CO3)2", "space_group": "R-3", "property": "lattice thermal conductivity", "of": {"temperature_K": 300}, "method": {"name": "the phonons' Boltzmann equation with three-phonon, four-phonon and isotope scattering, and wave-like tunnelling between branches, on forces from r²SCAN", "program": "The DFT code, and phono3py 4.13, with our own scripts for the force constants, the four-phonon rates and the isotopes' scattering", "known_error": "In our test of r²SCAN near 300 K on 7 crystals with such strongly damped phonons, it was typically a factor of 1.4 from the measured value, and mostly too low. Our first tests had four-phonon rates from the quartic constants alone. With this record's method, on r²SCAN's or r²SCAN+rVV10's forces from the DFT code, 68 crystals' conductivities near 300 K lay a median of 12% above their measured values, and missed them by a factor of 1.3 on average. Most of those have no molecular ion."}, "notes": ["The crystal is taken as perfectly ordered, and any mixing of its elements on one kind of site, as in a solid solution, would usually lower the conductivity, and greatly if their masses differ widely.", "The conductivity is a mean over directions, for the perfect lattice as it is at 0 K, whether or not that survives to this temperature.", "The force constants were fitted to the forces in 142 randomly displaced supercells, with Born charges found by perturbation theory with r²SCAN.", "The strongest bonds set the cubic forces' share, which says little of a loosely held atom.", "The carriers' medians are weighted by the heat that each mode carries, and that of the free path needn't be the product of the other two. These medians follow whichever modes still carry the heat, so more scattering can raise them.", "Branches are counted from the lowest at each wavevector.", "The phonons' mesh has 1,089 wavevectors, and a listed mode's share of the heat is that of all its equivalent wavevectors together. The modes nearest Γ also stand for the longer waves that the mesh misses, so their shares, and those of the lowest frequencies, depend on the mesh. The four-phonon rates are sampled at random, so the lifetime and share of a mode that is scattered mostly that way can be far off.", "Tunnelling between branches is in the conductivity, and is left out of the shares of the heat and of the medians.", "Wavevectors q are in the reciprocal axes of the conventional cell.", "The remaining notes are on the crystal's structure and ground state.", "The gap in r²SCAN is typically 20 to 30% too narrow, by our tests."], "caution": "Some of these results are doubtful; see the notes after them.", "values": {"conductivity_W_per_m_K": 2.8, "conductivity_by_axis_W_per_m_K": {"a": 3.1, "b": 3.1, "c": 2.2}, "isotopically_pure_conductivity_W_per_m_K": 2.8, "conductivity_in_100_nm_grains_W_per_m_K": 2.4, "conductivity_by_axis_within_one_100_nm_grain_W_per_m_K": {"a": 2.7, "b": 2.7, "c": 1.8}, "frequency_below_which_heat_is_carried_in_100_nm_grains_cm-1": {"50%": 75, "90%": 238}, "percent_of_heat_by_the_lowest_three_branches_in_100_nm_grains": 61, "lattice_thermal_diffusivity_mm2_per_s": 1.2, "isochoric_heat_capacity_MJ_per_m3_K": 2.27, "heat_carriers": {"median_free_path_nm": 4.9, "median_speed_km_per_s": 3.0, "median_lifetime_ps": 1.5, "percent_of_heat_capacity_that_carries_half_the_heat": 2.3}, "frequency_below_which_heat_is_carried_cm-1": {"50%": 65, "90%": 218}, "percent_of_heat_by_frequency_cm-1": {"0 to 50": 28, "50 to 100": 38, "100 to 150": 13, "150 to 200": 8, "200 to 250": 5, "250 to 300": 5, "over 300": 3}, "percent_of_heat_by_branch": {"1": 23, "2": 26, "3": 17, "4": 5, "5": 5, "6": 6, "7 to 30": 19}, "modes_that_carry_the_most_heat": [{"branch": 3, "at": "q = (1/11, 0, 0)", "equivalent_wavevectors": 6, "frequency_cm-1": 53, "speed_km_per_s": 7.2, "lifetime_ps": 7.2, "percent_of_heat": 5.5}, {"branch": 2, "at": "q = (1/11, 0, 0)", "equivalent_wavevectors": 6, "frequency_cm-1": 32, "speed_km_per_s": 4.6, "lifetime_ps": 12, "percent_of_heat": 3.9}, {"branch": 2, "at": "q = (1/11, 0, 1/3)", "equivalent_wavevectors": 6, "frequency_cm-1": 31, "speed_km_per_s": 3.4, "lifetime_ps": 21, "percent_of_heat": 3.1}, {"branch": 3, "at": "q = (0, 1/11, 1/3)", "equivalent_wavevectors": 6, "frequency_cm-1": 58, "speed_km_per_s": 6.3, "lifetime_ps": 5.1, "percent_of_heat": 2.6}, {"branch": 2, "at": "q = (0, 1/11, 1/3)", "equivalent_wavevectors": 6, "frequency_cm-1": 39, "speed_km_per_s": 5.0, "lifetime_ps": 6.9, "percent_of_heat": 2.2}, {"branch": 3, "at": "q = (0, 0, 1/3)", "equivalent_wavevectors": 2, "frequency_cm-1": 35, "speed_km_per_s": 5.2, "lifetime_ps": 15, "percent_of_heat": 2.1}, {"branch": 1, "at": "q = (0, 1/11, 1/3)", "equivalent_wavevectors": 6, "frequency_cm-1": 34, "speed_km_per_s": 3.6, "lifetime_ps": 13, "percent_of_heat": 2.1}, {"branch": 1, "at": "q = (1/11, 0, 1/3)", "equivalent_wavevectors": 6, "frequency_cm-1": 27, "speed_km_per_s": 3.6, "lifetime_ps": 11, "percent_of_heat": 1.8}], "heat_capacity_weighted_anharmonic_linewidth_percent_of_frequency": 4.0, "cubic_forces_at_classical_thermal_displacements_percent_of_harmonic": 13, "four_phonon_percent_of_heat_carrying_phonons_scattering": 16, "tunnelling_percent_of_conductivity": 13}, "structure": {"cell": {"a": 4.912, "c": 16.458}, "sites": [["Sr", "3a", 0, 0, 0], ["Mg", "3b", 0, 0, 0.5], ["C", "6c", 0, 0, 0.2397], ["O", "18f", 0.0469, 0.4406, 0.908]], "relaxed_in": "r²SCAN", "starting_structure": "a calculated one, made by putting other elements into a structure from the Materials Project or the Crystallography Open Database and relaxing it with the learned potential PET-OMat"}, "ground_state": {"method": "r²SCAN", "program": "dft", "energy_above_hull_meV_per_atom": 10, "magnetic_order": "none"}, "notes_on_the_results": {"notes": ["The isotopes' scattering is by Tamura's formula, with each atom's density of modes from our own sum over 33,333 wavevectors, in place of phono3py's widths.", "The four-phonon rates are our own sum of the golden rule. Beside the quartic constants, their amplitude has the cubic ones in second order, which cancel much of the quartic term where stiff bonds swing.", "Resonances, which the three-phonon rates already count, are subtracted from the four-phonon ones, and a rate that then falls below zero is set to zero.", "The conductivity along c may not be converged, since the mesh of phonons has no more wavevectors along c than the coarser one that checks it.", "The conductivity would be 18% higher without four-phonon scattering, and unchanged in the relaxation-time approximation.", "Our own correction for the longest sound waves, which phono3py's mesh samples poorly, gives 10% of the conductivity.", "The grains' walls are taken to scatter every phonon. The conductivity in grains includes 0.37 W/(m K) of tunnelling, which was calculated again with the walls' scattering added to the modes' widths. The values by axis within one grain include tunnelling.", "Tunnelling isn't calculated again for the mean values without four-phonon scattering and with one isotope of each element, but is held at 0.37 W/(m K).", "By the fitted force constants, the lowest optical mode at Γ is 90 cm⁻¹, with 63% of its kinetic energy on O and 33% on Sr; and the lowest mode of the waves that double the cell, at q = (0, 1/2, 1), is 16 cm⁻¹, moving the atoms mostly perpendicular to c, with 48% of its kinetic energy on Sr and 42% on O. Under 40 cm⁻¹ the fit can be off by tens of cm⁻¹, and can hide a weak instability. A mode can be low because its atoms are heavy, so these shares needn't show which atom is held most loosely.", "At 300 K its phonons are strongly damped. Heat then also shifts their frequencies, which is left out, and can change the value by a third or more.", "In its harmonic spectrum, by frozen waves, a mode at Γ or on the zone's boundary is too soft, beside the calculation's noise, to be sure of its frequency or that it's real."]}, "run_times": {"this_property": ["Drawing of randomly displaced supercells: 1 s on 4 vCPUs (AMD EPYC).", "r²SCAN single point, 142 runs: from 5 s (30 atoms, 6 k-points) to 21 s (50 atoms, 2×2×2 k-mesh) on 4 vCPUs (AMD EPYC), summing to 31 min.", "r²SCAN single point, 4 runs (50 atoms, 12 k-points): 10 to 12 s each on 16 vCPUs (AMD EPYC), summing to 44 s.", "r²SCAN DFPT permittivity and Born charges with their ground state (10 atoms, 81 k-points, further k-points of its own for the field's response): 6 s on 16 vCPUs (AMD EPYC).", "phono3py and our own script, phonon Boltzmann transport with three-phonon scattering and randomly sampled four-phonon processes, after a fit of force constants to given forces (10 atoms, 1,089 three-phonon q-points): 20 min on 16 vCPUs (AMD EPYC).", "Together these used 7.6 vCPU-hours."]}}